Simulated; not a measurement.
{"material": "ScH2", "space_group": "Fm-3m (225)", "method": "Plane-wave PAW DFT in our DFT code, on a perfect, fully ordered crystal, which may really be disordered, or stable only at another pressure or temperature. The main method, r²SCAN, relaxed it at 0 K within its space group, and searched its primitive cell for a lower electronic or magnetic state. Its Fermi surface is in r²SCAN, PBEsol, LAK (the meta-GGA of Lebeda, Aschebrock and Kümmel) and HSE06, all from that structure and any moments, with no further search. Spin–orbit coupling is left out unless it's named. The interpolated bands were cut into sheets at a row of energies, for a thermal mean at 295 K, and Chambers's formula was summed over the electrons' semiclassical orbits on them, without magnetic breakdown. Except in any section on phonons, the scattering isn't calculated. Every state is assumed to have either the same mean free path λ or the same relaxation time, whose size then cancels from the weak-field Hall coefficient.", "definitions": "The Hall tensor R is that of E = (R B) × J, and is negative for electrons. Its mean is a third of its trace. The Hall density is 1/|eR|, from that mean, and counts the carriers only for a single round pocket. ρλ is the resistivity times an equal path, and its mean is that of the mean conductivity. The Hall mobility is the size of the mean R over the mean resistivity, so in an anisotropic metal it mixes directions. It's left out where the anisotropy is extreme, or puts it above the mobility for every choice of axes. The ballistic conductance is per area of the named plane. x lies along a, y in the plane of a and b, and z at right angles to both.", "tests": "Our tests, as shares of a Hall tensor's largest component (or of 0.5e-10 m³/C, if that is more), for assumed scattering: in the main method, finer meshes and sheets moved about 4,000 metals' tensors at 0 K by a median 0.3%, about one in 100 by over 10%, and the worst by 56%. Our own sum over the triangles stands in for the orbits where the usual sheets failed, where ρλ differs over tenfold between directions, or where the tensors at 0 and 295 K lie very far apart. In PBEsol, VASP with BoltzTraP2 repeated 131 cells of up to 8 atoms within a median 2.5% for equal paths and 5% for equal times, though a tenth were over about 20% off, and the worst 73%. The finer settings moved the mean transverse magnetoresistance at 100 T nm by a median 0.3% of itself and up to 20%, where it's over 0.001%. HSE06's k-mesh is twice as coarse as the others', and neither it nor the phonons' meshes were tested.", "lab_check": "Our Hall coefficients missed their lab check, which was fixed beforehand for equal paths. In 15 nonmagnetic compounds at room temperature, two of them silicides and none an aluminide, the main method's differed from the measured ones by a median 59%, with one sign wrong, and 5 of 14 elements' signs were wrong too. For equal times the compounds' differed by 57%, with no sign wrong. With the phonons' own scattering they differed by 39%, with no sign wrong, in the 14 that gave a value. Most of the measurements are of films or were read off figures, and three doubtful ones were left out. Other studies of three of our worst misses, which we looked for only afterwards, differ from those used by up to tenfold and lie nearer to ours, so these figures may overstate our errors up to twofold.", "series": ["Crystals in Fm-3m with 2 H and 1 X in the primitive cell: Hall coefficients"], "with_the_phonons'_scattering": {"method": "The linearised Boltzmann equation was solved at 295 K, at each functional's own 0 K lattice and without spin–orbit coupling, with harmonic phonons and their couplings from density-functional perturbation theory. It leaves out thermal expansion, anharmonicity, defects and all other scattering. The mean free path is ρλ over the resistivity, averaged over three axes.", "by_method": {"r²SCAN": {"Hall_coefficient_1e-10_m3_C": 0.122, "resistivity_uohm_cm": 14.7, "mean_free_path_nm": 8.62, "Hall_mobility_cm2_V_s": 0.83, "cell_lengths_A": [4.763, 4.763, 4.763]}, "PBEsol": {"Hall_coefficient_1e-10_m3_C": 1.19, "resistivity_uohm_cm": 10.9, "mean_free_path_nm": 11.4, "Hall_mobility_cm2_V_s": 11.0, "cell_lengths_A": [4.726, 4.726, 4.726]}, "RPBE": {"Hall_coefficient_1e-10_m3_C": 0.128, "resistivity_uohm_cm": 13.4, "mean_free_path_nm": 9.65, "Hall_mobility_cm2_V_s": 0.95, "cell_lengths_A": [4.818, 4.818, 4.818]}}, "the_resistivity's_lab_check": "This method missed its lab check. At room temperature the main method differed from the measured phonon-limited resistivities of 10 compounds by a factor of 1.6 on average (7 too low). Studies of one compound can differ by 70%. It differed from 16 less certain values, most of which include defects' resistance, by a factor of 1.9 on average (15 too low)."}, "Hall_coefficient_at_295_K_for_assumed_scattering_1e-10_m3_C": {"r²SCAN": {"equal_mean_free_paths": 0.141, "equal_relaxation_times": 0.089}, "PBEsol": {"equal_mean_free_paths": 0.281, "equal_relaxation_times": 0.461}, "LAK": {"equal_mean_free_paths": 0.14, "equal_relaxation_times": 0.09}, "HSE06": {"equal_mean_free_paths": 0.135, "equal_relaxation_times": 0.079}}, "its_mean_for_equal_paths": {"sign": "All 4 methods with a value have it positive, though they share that assumption.", "range_across_methods_1e-10_m3_C": 0.146, "as_percent_of_their_mean_size": 84.0}, "from_that_mean": {"r²SCAN": {"sign": "as of holes", "Hall_density_1e22_per_cm3": 44.2, "Hall_density_per_atom": 3.98, "Hall_mobility_for_each_nm_of_path_cm2_V_s": 0.111}, "PBEsol": {"sign": "as of holes", "Hall_density_1e22_per_cm3": 22.2, "Hall_density_per_atom": 2.0, "Hall_mobility_for_each_nm_of_path_cm2_V_s": 0.223}, "LAK": {"sign": "as of holes", "Hall_density_1e22_per_cm3": 44.4, "Hall_density_per_atom": 4.0, "Hall_mobility_for_each_nm_of_path_cm2_V_s": 0.111}, "HSE06": {"sign": "as of holes", "Hall_density_1e22_per_cm3": 46.3, "Hall_density_per_atom": 4.17, "Hall_mobility_for_each_nm_of_path_cm2_V_s": 0.106}}, "by_band_in_r²SCAN_for_equal_paths": {"about": "The bands near the Fermi level, upwards in energy, but for those with next to no part. Two that a screw axis sticks together on a face of the zone count as one.", "bands": [{"percent_of_the_conductivity": 100.0, "part_of_the_mean_Hall_coefficient_1e-10_m3_C": 0.141}]}, "magnetoresistance": {"about": "The rise of the resistivity in a field, in % and to no finer than 0.001, for equal paths. It depends only on the field times the path. A mean is over fields and currents along x, y and z. These values have no lab check.", "transverse_mean": {"r²SCAN": {"100 T nm": 0.047, "1000 T nm": 4.2}, "PBEsol": {"100 T nm": 0.069, "1000 T nm": 4.6}, "LAK": {"100 T nm": 0.047, "1000 T nm": 4.2}, "HSE06": {"100 T nm": 0.048, "1000 T nm": 4.2}}, "longitudinal_mean": {"r²SCAN": {"100 T nm": 0.057, "1000 T nm": 4.9}, "PBEsol": {"100 T nm": 0.057, "1000 T nm": 4.8}, "LAK": {"100 T nm": 0.058, "1000 T nm": 4.9}, "HSE06": {"100 T nm": 0.055, "1000 T nm": 4.7}}}, "Fermi_surface": {"r²SCAN": {"rho_lambda_1e-16_ohm_m2": 12.7, "mean_speed_1e5_m_s": 6.06, "ballistic_conductance_1e15_S_m2": {"(001)": 0.543, "(110)": 0.587, "(111)": 0.621}}, "PBEsol": {"rho_lambda_1e-16_ohm_m2": 12.6, "mean_speed_1e5_m_s": 5.7, "ballistic_conductance_1e15_S_m2": {"(001)": 0.546, "(110)": 0.59, "(111)": 0.624}}, "LAK": {"rho_lambda_1e-16_ohm_m2": 12.7, "mean_speed_1e5_m_s": 6.3, "ballistic_conductance_1e15_S_m2": {"(001)": 0.544, "(110)": 0.587, "(111)": 0.621}}, "HSE06": {"rho_lambda_1e-16_ohm_m2": 12.7, "mean_speed_1e5_m_s": 7.52, "ballistic_conductance_1e15_S_m2": {"(001)": 0.544, "(110)": 0.587, "(111)": 0.621}}}, "at_0_K": {"Hall_coefficient_1e-10_m3_C": {"r²SCAN": {"equal_mean_free_paths": 0.141, "equal_relaxation_times": 0.088}}, "largest_change_of_a_component_with_finer_meshes_and_sheets_in_r²SCAN": {"equal_mean_free_paths": {"1e-10_m3_C": 0.0, "percent_of_the_largest_component": 0.1}, "equal_relaxation_times": {"1e-10_m3_C": 0.0, "percent_of_the_largest_component": 0.1}}}, "copper_calculated_likewise": {"Hall_coefficient_at_295_K_1e-10_m3_C": {"with_the_phonons'_scattering": {"r²SCAN": -0.399, "PBEsol": -0.389, "RPBE": -0.477}, "equal_mean_free_paths": {"r²SCAN": -0.357, "PBEsol": -0.358, "LAK": -0.35, "HSE06": -0.375}, "equal_relaxation_times": {"r²SCAN": -0.452, "PBEsol": -0.453, "LAK": -0.444, "HSE06": -0.472}}, "transverse_magnetoresistance_at_100_T_nm_percent": {"r²SCAN": 0.027, "PBEsol": 0.027, "LAK": 0.027, "HSE06": 0.028}}, "structure_in_r²SCAN": {"conventional_cell": {"lengths_A": [4.763, 4.763, 4.763], "angles_deg": [90.0, 90.0, 90.0]}, "primitive_vectors_A": [[0.0, 2.3815, 2.3815], [2.3815, 0.0, 2.3815], [2.3815, 2.3815, 0.0]], "fractional_sites": [["Sc", 0.0, 0.0, 0.0], ["H", 0.25, 0.25, 0.25], ["H", 0.75, 0.75, 0.75]]}, "run_times": ["r²SCAN relaxation of the crystal, with a search for lower electronic states, in our DFT code (3 atoms): 24 s on 32 vCPUs (AMD EPYC).", "r²SCAN Fermi sheets at 295 K, with their orbits in a magnetic field, in our DFT code (3 atoms): 30 s on 16 vCPUs (Intel Xeon).", "r²SCAN Fermi sheets at 0 K, with their orbits in a magnetic field, in our DFT code, 2 runs (3 atoms): 8 to 17 s each on 16 vCPUs (AMD EPYC, Intel Xeon).", "PBEsol Fermi sheets at 295 K, with their orbits in a magnetic field, in our DFT code (3 atoms): 20 s on 16 vCPUs (AMD EPYC).", "LAK Fermi sheets at 295 K, with their orbits in a magnetic field, in our DFT code (3 atoms): 15 s on 16 vCPUs (Intel Xeon).", "HSE06 Fermi sheets at 295 K, with their orbits in a magnetic field, in our DFT code (3 atoms): 50 s on 16 vCPUs (Intel Xeon).", "r²SCAN phonons and their Hall coefficient, in our DFT code (3 atoms): 333 s on 32 vCPUs (AMD EPYC).", "PBEsol relaxation of the crystal, with a search for lower electronic states, in our DFT code (3 atoms): 14 s on 32 vCPUs (AMD EPYC 9755).", "PBEsol phonons and their Hall coefficient, in our DFT code (3 atoms): 161 s on 32 vCPUs (AMD EPYC).", "RPBE relaxation of the crystal, with a search for lower electronic states, in our DFT code (3 atoms): 10 s on 32 vCPUs (AMD EPYC).", "RPBE phonons and their Hall coefficient, in our DFT code (3 atoms): 792 s on 32 vCPUs (Intel Xeon)."]}